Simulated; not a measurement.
{"formula": "Zr2Nb3Ga4", "space_group": "P2_1/c", "property": "Bader charges", "method": {"name": "r²SCAN, with Bader's analysis of the density", "program": "our DFT code", "known_error": "In our tests on over 100 crystals, our DFT code's and VASP's mean charges of an element differed by 0.01 e in the median, and by about 0.3 e at most, in perchlorates, where our DFT code's match a calculation with all the electrons."}, "notes": ["Sites are numbered by element in the order of the structure's list, and are given only where an element's atoms differ by 0.05 e or more.", "A Bader charge is not an oxidation state: in a salt it's usually smaller, and in an alloy it also counts how the atoms share the space.", "Our own script averages the atoms' charges, and gives any maximum of the density on a bond between two like atoms of a non-metal or metalloid to those atoms.", "Electrons between the atoms, as in an electride, count as an atom's unless the density has a maximum there."], "values": {"mean_charges_e": {"Zr": 1.4, "Nb": 0.64, "Ga": -1.18}, "charges_of_unlike_sites_e": {"Nb1": 0.57, "Nb2": 0.68, "Ga1": -1.15, "Ga2": -1.21}, "mean_basin_volumes_Å3": {"Zr": 15.8, "Nb": 17.0, "Ga": 19.6}}, "structure": {"cell": {"a": 7.059, "b": 7.049, "c": 6.868, "beta": 109.79}, "sites": [["Zr", "4e", 0.3108, 0.1676, 0.4344], ["Nb", "2a", 0, 0, 0], ["Nb", "4e", 0.2452, 0.6857, 0.2556], ["Ga", "4e", 0.0183, 0.1272, 0.6331], ["Ga", "4e", 0.4251, 0.5327, 0.6454]], "relaxed_in": "r²SCAN", "starting_structure": "a calculated one from the Alexandria database"}, "ground_state": {"method": "r²SCAN", "program": "our DFT code", "energy_above_hull_meV_per_atom": 0, "magnetic_order": "none"}, "run_times": {"this_property": ["Our DFT code, r²SCAN single point with Bader charges (18 atoms, 280 k-points): 37 s on 16 vCPUs (AMD EPYC)."]}}